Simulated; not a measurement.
{"material": "amorphous Sc₂Sn₂O₇ on 4H-SiC", "family": "amorphous insulators on GaN and silicon carbide", "design": {"channel": "4H-SiC", "host": "Sc", "guest": "Sn", "share": 0.5, "nitrogen": 0}, "what": "one periodic stack of amorphous Sc₂Sn₂O₇ and 4H-SiC(0001), with two interfaces", "formula": "Sc18Sn18C120H24O75Si120", "method": "Quenched from the melt with the learned potential PET-MAD, and partly relaxed in r²SCAN with the channel's inner planes held. The barriers use this stack's line-up, HSE06 edges for the channel, and dielectric-dependent PBE0 edges for the vibrating glass. The channel is two mirrored halves, whose backs are capped with hydrogen and face each other across a gap.", "check_against_measurements": {"summary": "Barriers for holes were compared with 18 photoemission values from three groups, mostly of simple oxides on GaN. A change of insulator within one group's values was 0.63 eV off, against 1.03 eV for predicting no change, but among the metal oxides alone it was hardly better than predicting no change. Barriers for electrons failed the same check (1.6 eV off, no better than no change), and oxynitrides, the interface's own dipole and the other properties are unchecked.", "properties": {"barrier for holes": {"bar": "missed, with an error in a change of 0.63 eV, where 0.5 was allowed and predicting no change gives 1.03", "least_change_taken_as_resolved": "0.65 eV"}}, "failed": {"barrier for electrons": "an error in a change of 1.63 eV, against a bar of 0.50 and 1.60 for predicting no change"}}, "known_limit": "Against 12 measured cases on GaN and SiC, ten of this method's conduction edges were within about 0.8 eV, as often high as low. MgO's was about 3 eV too low, and that of an oxide of Al and Ti 1.5 eV too high. So a change in the barrier for electrons between insulators was no better than predicting none.", "caveats": ["By our own rule, a cell is partly crystallised if its cations' strongest Bragg peak is over half a perfect crystal's. Glassy ones have 0.15 to 0.4 of it, and some lie between.", "The hybrid's gaps of these glasses can miss those of real films by about 2 eV either way. Silica's is 9.9 eV against a measured 8.9 (Afanas'ev and Stesmans, 2000), and MgO's barriers on GaN are 2.3 eV for holes and 0.1 for electrons, against a measured 1.2 and 2.8 (Supardan and colleagues, 2019)."], "quench_ps": 13.8, "partly_crystallised": false, "strongest_bragg_peak_of_the_cations": 0.394, "barriers_ev": {"electrons": -1.063, "holes": 2.145}, "r2scan_gap_at_one_k_point_ev": 0.888, "largest_force_left_ev_angstrom": 0.16, "structure_from_learned_potential": {"lattice_angstrom": [[9.228, 5.328, 0.0], [-9.228, 5.328, 0.0], [0.0, 0.0, 45.06]], "sites_fractional": [["Si", 0.001, 0.4981, 0.6077], ["Si", 0.1632, 0.8317, 0.6081], ["Si", 0.9971, 0.9982, 0.6074], ["Si", 0.1696, 0.3369, 0.6096], ["Si", 0.3348, 0.6667, 0.6083], ["Si", 0.3336, 0.1673, 0.6088], ["Si", 0.499, 0.4999, 0.6089], ["Si", 0.6684, 0.8351, 0.6094], ["Si", 0.5005, 0.0006, 0.6094], ["Si", 0.6636, 0.3305, 0.609], ["Si", 0.8299, 0.6665, 0.608], ["Si", 0.8333, 0.1646, 0.6107], ["C", 0.1672, 0.667, 0.5939], ["C", 0.3319, 0.9986, 0.5944], ["C", 0.166, 0.1676, 0.5946], ["C", 0.3338, 0.5005, 0.5937], ["C", 0.5015, 0.8341, 0.5947], ["C", 0.4989, 0.3335, 0.5941], ["C", 0.6655, 0.6675, 0.5941], ["C", 0.8318, 0.9998, 0.5939], ["C", 0.6681, 0.1661, 0.5946], ["C", 0.8328, 0.4997, 0.5946], ["C", 0.9976, 0.8317, 0.5932], ["C", 0.9996, 0.3311, 0.5948], ["Si", 0.1669, 0.6669, 0.5525], ["Si", 0.3332, 0.9998, 0.5529], ["Si", 0.1667, 0.1673, 0.5529], ["Si", 0.3333, 0.4998, 0.5526], ["Si", 0.5005, 0.8337, 0.553], ["Si", 0.4997, 0.3333, 0.5528], ["Si", 0.6664, 0.667, 0.5527], ["Si", 0.8326, 0.0001, 0.5527], ["Si", 0.6672, 0.1665, 0.5531], ["Si", 0.833, 0.4997, 0.5528], ["Si", 0.9995, 0.8329, 0.5522], ["Si", 0.9996, 0.3324, 0.5531], ["C", 0.1667, 0.5, 0.5384], ["C", 0.3333, 0.8333, 0.5384], ["C", 0.1667, 1.0, 0.5384], ["C", 0.3333, 0.3333, 0.5384], ["C", 0.5, 0.6667, 0.5384], ["C", 0.5, 0.1667, 0.5384], ["C", 0.6667, 0.5, 0.5384], ["C", 0.8333, 0.8333, 0.5384], ["C", 0.6667, 1.0, 0.5384], ["C", 0.8333, 0.3333, 0.5384], ["C", 0.0, 0.6667, 0.5384], ["C", 0.0, 0.1667, 0.5384], ["Si", 0.1667, 0.5, 0.4964], ["Si", 0.3333, 0.8333, 0.4964], ["Si", 0.1667, 1.0, 0.4964], ["Si", 0.3333, 0.3333, 0.4964], ["Si", 0.5, 0.6667, 0.4964], ["Si", 0.5, 0.1667, 0.4964], ["Si", 0.6667, 0.5, 0.4964], ["Si", 0.8333, 0.8333, 0.4964], ["Si", 0.6667, 1.0, 0.4964], ["Si", 0.8333, 0.3333, 0.4964], ["Si", 0.0, 0.6667, 0.4964], ["Si", 0.0, 0.1667, 0.4964], ["C", 0.1667, 0.6667, 0.4824], ["C", 0.3333, 0.0, 0.4824], ["C", 0.1667, 0.1667, 0.4824], ["C", 0.3333, 0.5, 0.4824], ["C", 0.5, 0.8333, 0.4824], ["C", 0.5, 0.3333, 0.4824], ["C", 0.6667, 0.6667, 0.4824], ["C", 0.8333, 0.0, 0.4824], ["C", 0.6667, 0.1667, 0.4824], ["C", 0.8333, 0.5, 0.4824], ["C", 0.0, 0.8333, 0.4824], ["C", 0.0, 0.3333, 0.4824], ["Si", 0.1667, 0.6667, 0.4405], ["Si", 0.3333, 0.0, 0.4405], ["Si", 0.1667, 0.1667, 0.4405], ["Si", 0.3333, 0.5, 0.4405], ["Si", 0.5, 0.8333, 0.4405], ["Si", 0.5, 0.3333, 0.4405], ["Si", 0.6667, 0.6667, 0.4405], ["Si", 0.8333, 0.0, 0.4405], ["Si", 0.6667, 0.1667, 0.4405], ["Si", 0.8333, 0.5, 0.4405], ["Si", 0.0, 0.8333, 0.4405], ["Si", 0.0, 0.3333, 0.4405], ["C", 1.0, 0.5, 0.4267], ["C", 0.1667, 0.8333, 0.4267], ["C", 0.0, 0.0, 0.4267], ["C", 0.1667, 0.3333, 0.4267], ["C", 0.3333, 0.6667, 0.4267], ["C", 0.3333, 0.1667, 0.4267], ["C", 0.5, 0.5, 0.4267], ["C", 0.6667, 0.8333, 0.4267], ["C", 0.5, 1.0, 0.4267], ["C", 0.6667, 0.3333, 0.4267], ["C", 0.8333, 0.6667, 0.4267], ["C", 0.8333, 0.1667, 0.4267], ["Si", 1.0, 0.5, 0.3847], ["Si", 0.1667, 0.8333, 0.3847], ["Si", 0.0, 0.0, 0.3847], ["Si", 0.1667, 0.3333, 0.3847], ["Si", 0.3333, 0.6667, 0.3847], ["Si", 0.3333, 0.1667, 0.3847], ["Si", 0.5, 0.5, 0.3847], ["Si", 0.6667, 0.8333, 0.3847], ["Si", 0.5, 1.0, 0.3847], ["Si", 0.6667, 0.3333, 0.3847], ["Si", 0.8333, 0.6667, 0.3847], ["Si", 0.8333, 0.1667, 0.3847], ["C", 0.1667, 0.6667, 0.3707], ["C", 0.3333, 0.0, 0.3707], ["C", 0.1667, 0.1667, 0.3707], ["C", 0.3333, 0.5, 0.3707], ["C", 0.5, 0.8333, 0.3707], ["C", 0.5, 0.3333, 0.3707], ["C", 0.6667, 0.6667, 0.3707], ["C", 0.8333, 0.0, 0.3707], ["C", 0.6667, 0.1667, 0.3707], ["C", 0.8333, 0.5, 0.3707], ["C", 0.0, 0.8333, 0.3707], ["C", 0.0, 0.3333, 0.3707], ["H", 0.1667, 0.6667, 0.3469], ["H", 0.3333, 0.0, 0.3469], ["H", 0.1667, 0.1667, 0.3469], ["H", 0.3333, 0.5, 0.3469], ["H", 0.5, 0.8333, 0.3469], ["H", 0.5, 0.3333, 0.3469], ["H", 0.6667, 0.6667, 0.3469], ["H", 0.8333, 0.0, 0.3469], ["H", 0.6667, 0.1667, 0.3469], ["H", 0.8333, 0.5, 0.3469], ["H", 0.0, 0.8333, 0.3469], ["H", 0.0, 0.3333, 0.3469], ["Si", 0.999, 0.5007, 0.0008], ["Si", 0.1664, 0.834, 0.0009], ["Si", 0.0006, 0.0075, 0.9985], ["Si", 0.1655, 0.3359, 0.0016], ["Si", 0.3344, 0.6704, 0.9996], ["Si", 0.3293, 0.1657, 0.9996], ["Si", 0.4987, 0.5007, 0.9991], ["Si", 0.6658, 0.8382, 0.9985], ["Si", 0.4974, 0.0014, 0.0001], ["Si", 0.665, 0.3375, 0.9984], ["Si", 0.8342, 0.6691, 0.9995], ["Si", 0.8326, 0.1699, 0.9988], ["C", 0.1674, 0.6679, 0.0144], ["C", 0.3324, 0.0013, 0.0144], ["C", 0.1662, 0.1694, 0.0145], ["C", 0.334, 0.5033, 0.0138], ["C", 0.4998, 0.8362, 0.0139], ["C", 0.4977, 0.3343, 0.0132], ["C", 0.6659, 0.6692, 0.0126], ["C", 0.8323, 0.0029, 0.0132], ["C", 0.6654, 0.1696, 0.0127], ["C", 0.8317, 0.5017, 0.0142], ["C", 0.9998, 0.8378, 0.0131], ["C", 0.998, 0.3337, 0.0146], ["Si", 0.167, 0.6669, 0.0559], ["Si", 0.3333, 0.0003, 0.056], ["Si", 0.1664, 0.1668, 0.0559], ["Si", 0.3338, 0.5007, 0.0558], ["Si", 0.5001, 0.8339, 0.0557], ["Si", 0.4997, 0.3336, 0.0553], ["Si", 0.6666, 0.6672, 0.0551], ["Si", 0.8332, 0.0005, 0.0552], ["Si", 0.6667, 0.1674, 0.0552], ["Si", 0.8327, 0.5001, 0.0557], ["Si", 0.9997, 0.8343, 0.0554], ["Si", 0.9992, 0.3329, 0.056], ["C", 0.1667, 0.5, 0.0697], ["C", 0.3333, 0.8333, 0.0697], ["C", 0.1667, 1.0, 0.0697], ["C", 0.3333, 0.3333, 0.0697], ["C", 0.5, 0.6667, 0.0697], ["C", 0.5, 0.1667, 0.0697], ["C", 0.6667, 0.5, 0.0697], ["C", 0.8333, 0.8333, 0.0697], ["C", 0.6667, 1.0, 0.0697], ["C", 0.8333, 0.3333, 0.0697], ["C", 0.0, 0.6667, 0.0697], ["C", 0.0, 0.1667, 0.0697], ["Si", 0.1667, 0.5, 0.1118], ["Si", 0.3333, 0.8333, 0.1118], ["Si", 0.1667, 1.0, 0.1118], ["Si", 0.3333, 0.3333, 0.1118], ["Si", 0.5, 0.6667, 0.1118], ["Si", 0.5, 0.1667, 0.1118], ["Si", 0.6667, 0.5, 0.1118], ["Si", 0.8333, 0.8333, 0.1118], ["Si", 0.6667, 1.0, 0.1118], ["Si", 0.8333, 0.3333, 0.1118], ["Si", 0.0, 0.6667, 0.1118], ["Si", 0.0, 0.1667, 0.1118], ["C", 0.1667, 0.6667, 0.1258], ["C", 0.3333, 0.0, 0.1258], ["C", 0.1667, 0.1667, 0.1258], ["C", 0.3333, 0.5, 0.1258], ["C", 0.5, 0.8333, 0.1258], ["C", 0.5, 0.3333, 0.1258], ["C", 0.6667, 0.6667, 0.1258], ["C", 0.8333, 0.0, 0.1258], ["C", 0.6667, 0.1667, 0.1258], ["C", 0.8333, 0.5, 0.1258], ["C", 0.0, 0.8333, 0.1258], ["C", 0.0, 0.3333, 0.1258], ["Si", 0.1667, 0.6667, 0.1676], ["Si", 0.3333, 0.0, 0.1676], ["Si", 0.1667, 0.1667, 0.1676], ["Si", 0.3333, 0.5, 0.1676], ["Si", 0.5, 0.8333, 0.1676], ["Si", 0.5, 0.3333, 0.1676], ["Si", 0.6667, 0.6667, 0.1676], ["Si", 0.8333, 0.0, 0.1676], ["Si", 0.6667, 0.1667, 0.1676], ["Si", 0.8333, 0.5, 0.1676], ["Si", 0.0, 0.8333, 0.1676], ["Si", 0.0, 0.3333, 0.1676], ["C", 1.0, 0.5, 0.1815], ["C", 0.1667, 0.8333, 0.1815], ["C", 0.0, 0.0, 0.1815], ["C", 0.1667, 0.3333, 0.1815], ["C", 0.3333, 0.6667, 0.1815], ["C", 0.3333, 0.1667, 0.1815], ["C", 0.5, 0.5, 0.1815], ["C", 0.6667, 0.8333, 0.1815], ["C", 0.5, 1.0, 0.1815], ["C", 0.6667, 0.3333, 0.1815], ["C", 0.8333, 0.6667, 0.1815], ["C", 0.8333, 0.1667, 0.1815], ["Si", 1.0, 0.5, 0.2235], ["Si", 0.1667, 0.8333, 0.2235], ["Si", 0.0, 0.0, 0.2235], ["Si", 0.1667, 0.3333, 0.2235], ["Si", 0.3333, 0.6667, 0.2235], ["Si", 0.3333, 0.1667, 0.2235], ["Si", 0.5, 0.5, 0.2235], ["Si", 0.6667, 0.8333, 0.2235], ["Si", 0.5, 1.0, 0.2235], ["Si", 0.6667, 0.3333, 0.2235], ["Si", 0.8333, 0.6667, 0.2235], ["Si", 0.8333, 0.1667, 0.2235], ["C", 0.1667, 0.6667, 0.2375], ["C", 0.3333, 0.0, 0.2375], ["C", 0.1667, 0.1667, 0.2375], ["C", 0.3333, 0.5, 0.2375], ["C", 0.5, 0.8333, 0.2375], ["C", 0.5, 0.3333, 0.2375], ["C", 0.6667, 0.6667, 0.2375], ["C", 0.8333, 0.0, 0.2375], ["C", 0.6667, 0.1667, 0.2375], ["C", 0.8333, 0.5, 0.2375], ["C", 0.0, 0.8333, 0.2375], ["C", 0.0, 0.3333, 0.2375], ["H", 0.1667, 0.6667, 0.2613], ["H", 0.3333, 0.0, 0.2613], ["H", 0.1667, 0.1667, 0.2613], ["H", 0.3333, 0.5, 0.2613], ["H", 0.5, 0.8333, 0.2613], ["H", 0.5, 0.3333, 0.2613], ["H", 0.6667, 0.6667, 0.2613], ["H", 0.8333, 0.0, 0.2613], ["H", 0.6667, 0.1667, 0.2613], ["H", 0.8333, 0.5, 0.2613], ["H", 0.0, 0.8333, 0.2613], ["H", 0.0, 0.3333, 0.2613], ["O", 0.3155, 0.1489, 0.9639], ["O", 0.3499, 0.8531, 0.9126], ["O", 0.9803, 0.2466, 0.8498], ["Sc", 0.0097, 0.1306, 0.8185], ["Sn", 0.9767, 0.6427, 0.6682], ["Sn", 0.7938, 0.0483, 0.7601], ["O", 0.3317, 0.0168, 0.6941], ["O", 0.7805, 0.8062, 0.7021], ["Sc", 0.6185, 0.6866, 0.8784], ["Sc", 0.8823, 0.652, 0.8088], ["Sn", 0.2494, 0.8039, 0.7832], ["O", 0.6376, 0.8459, 0.7542], ["O", 0.121, 0.8755, 0.9106], ["O", 0.4882, 0.676, 0.9121], ["O", 0.5052, 0.5126, 0.6445], ["O", 0.7203, 0.5917, 0.8388], ["O", 0.0993, 0.5788, 0.9074], ["O", 0.0127, 0.5032, 0.6436], ["O", 0.0103, 0.2481, 0.7795], ["Sn", 0.2364, 0.5181, 0.6742], ["Sc", 0.5839, 0.2, 0.8043], ["O", 0.7919, 0.7192, 0.9032], ["O", 0.0612, 0.0907, 0.6938], ["Sc", 0.3081, 0.5798, 0.8175], ["Sc", 0.7819, 0.5053, 0.8737], ["Sc", 0.8983, 0.3617, 0.7094], ["O", 0.8384, 0.1506, 0.6465], ["O", 0.3473, 0.6733, 0.9631], ["O", 0.4384, 0.6166, 0.699], ["O", 0.8382, 0.18, 0.9623], ["O", 0.459, 0.158, 0.9129], ["O", 0.3096, 0.3911, 0.8232], ["Sn", 0.2436, 0.0241, 0.8265], ["Sn", 0.0146, 0.1884, 0.9367], ["Sc", 0.7358, 0.2654, 0.9277], ["O", 0.1809, 0.3526, 0.6452], ["O", 0.8327, 0.4882, 0.6924], ["O", 0.3431, 0.7839, 0.7437], ["Sn", 0.5647, 0.1594, 0.6759], ["O", 0.8448, 0.1401, 0.7184], ["Sc", 0.5049, 0.4276, 0.8388], ["O", 0.6606, 0.8456, 0.9624], ["O", 0.168, 0.8274, 0.9645], ["O", 0.1391, 0.8253, 0.6441], ["O", 0.1431, 0.5798, 0.7923], ["O", 0.2109, 0.5942, 0.8555], ["O", 0.8004, 0.9825, 0.8036], ["Sn", 0.23, 0.8306, 0.7138], ["O", 0.5012, 0.0006, 0.6447], ["O", 0.8139, 0.4871, 0.9178], ["O", 0.4198, 0.794, 0.8038], ["Sn", 0.3386, 0.3293, 0.7806], ["O", 0.6829, 0.8378, 0.6459], ["O", 0.8302, 0.437, 0.8138], ["O", 0.83, 0.6872, 0.7697], ["O", 0.3283, 0.1608, 0.6443], ["O", 0.7146, 0.282, 0.879], ["Sn", 0.9194, 0.8151, 0.7357], ["O", 0.0014, 0.5033, 0.9652], ["Sc", 0.6734, 0.5396, 0.9344], ["O", 0.0339, 0.8142, 0.6977], ["O", 0.838, 0.6642, 0.9631], ["O", 0.384, 0.0264, 0.7941], ["Sn", 0.1878, 0.7447, 0.879], ["Sn", 0.9691, 0.8865, 0.8852], ["Sc", 0.8096, 0.11, 0.8768], ["O", 0.5733, 0.4743, 0.8856], ["O", 0.129, 0.8344, 0.7507], ["O", 0.3903, 0.5428, 0.7738], ["Sn", 0.5119, 0.1023, 0.8752], ["Sn", 0.4589, 0.6827, 0.7413], ["O", 0.4842, 0.9933, 0.9632], ["O", 0.1865, 0.1346, 0.7988], ["O", 0.637, 0.0353, 0.9076], ["O", 0.1032, 0.3831, 0.7044], ["Sc", 0.0063, 0.645, 0.938], ["O", 0.1677, 0.3432, 0.9652], ["O", 0.1084, 0.8159, 0.8115], ["O", 0.823, 0.6657, 0.6444], ["O", 0.0062, 0.0278, 0.9627], ["O", 0.7413, 0.8986, 0.8622], ["O", 0.5106, 0.6625, 0.8392], ["O", 0.1983, 0.3515, 0.9093], ["O", 0.6552, 0.3239, 0.6442], ["Sc", 0.3335, 0.5034, 0.9375], ["O", 0.3149, 0.9338, 0.8584], ["O", 0.287, 0.2813, 0.7398], ["O", 0.725, 0.1819, 0.7776], ["O", 0.9913, 0.9895, 0.6431], ["Sc", 0.6371, 0.6675, 0.6718], ["O", 0.3414, 0.6697, 0.6439], ["Sn", 0.6124, 0.8755, 0.8255], ["Sc", 0.0871, 0.2092, 0.7282], ["Sc", 0.1685, 0.0193, 0.6698], ["O", 0.9429, 0.0471, 0.9022], ["O", 0.1581, 0.6502, 0.6906], ["Sc", 0.0929, 0.4099, 0.8815], ["O", 0.0679, 0.0093, 0.8492], ["O", 0.5264, 0.3553, 0.7956], ["O", 0.9839, 0.7045, 0.8655], ["O", 0.6191, 0.0605, 0.841], ["O", 0.662, 0.345, 0.9623], ["O", 0.4493, 0.2046, 0.8437], ["O", 0.4952, 0.4974, 0.9621], ["Sc", 0.8643, 0.0173, 0.6756], ["Sn", 0.9433, 0.3931, 0.785], ["O", 0.9599, 0.0069, 0.7513], ["Sn", 0.3069, 0.996, 0.937], ["Sn", 0.5179, 0.8547, 0.9347], ["O", 0.9234, 0.4529, 0.7463], ["O", 0.9192, 0.2744, 0.9094]]}, "structure_after_r2scan": {"lattice_angstrom": [[9.228, 5.328, 0.0], [-9.228, 5.328, 0.0], [0.0, 0.0, 45.06]], "sites_fractional": [["Si", 0.0028, 0.4977, 0.6079], ["Si", 0.1645, 0.831, 0.6075], ["Si", 0.9978, 0.9976, 0.607], ["Si", 0.1713, 0.3381, 0.6096], ["Si", 0.3363, 0.6666, 0.6079], ["Si", 0.3331, 0.1665, 0.6068], ["Si", 0.5004, 0.5014, 0.6094], ["Si", 0.671, 0.835, 0.6095], ["Si", 0.5019, 0.9962, 0.6074], ["Si", 0.6662, 0.3306, 0.6087], ["Si", 0.8326, 0.6661, 0.6079], ["Si", 0.8366, 0.165, 0.6106], ["C", 0.1684, 0.6666, 0.5942], ["C", 0.3338, 0.9986, 0.5944], ["C", 0.1669, 0.1675, 0.595], ["C", 0.3356, 0.5004, 0.594], ["C", 0.5035, 0.8324, 0.5945], ["C", 0.5009, 0.3336, 0.595], ["C", 0.6674, 0.667, 0.5947], ["C", 0.8335, 0.0001, 0.5942], ["C", 0.6691, 0.166, 0.5952], ["C", 0.8334, 0.4983, 0.5953], ["C", 0.9991, 0.8317, 0.5936], ["C", 0.0013, 0.3313, 0.5951], ["Si", 0.167, 0.6666, 0.5523], ["Si", 0.3332, 0.9994, 0.5522], ["Si", 0.1666, 0.1673, 0.5525], ["Si", 0.3337, 0.4999, 0.5525], ["Si", 0.5011, 0.8331, 0.5524], ["Si", 0.5002, 0.3338, 0.5525], ["Si", 0.6666, 0.667, 0.5527], ["Si", 0.8329, 0.9999, 0.5525], ["Si", 0.6677, 0.1667, 0.5528], ["Si", 0.8329, 0.4993, 0.5526], ["Si", 0.9994, 0.8327, 0.552], ["Si", 0.0002, 0.3325, 0.5529], ["C", 0.1667, 0.5, 0.5384], ["C", 0.3333, 0.8333, 0.5384], ["C", 0.1667, 1.0, 0.5384], ["C", 0.3333, 0.3333, 0.5384], ["C", 0.5, 0.6667, 0.5384], ["C", 0.5, 0.1667, 0.5384], ["C", 0.6667, 0.5, 0.5384], ["C", 0.8333, 0.8333, 0.5384], ["C", 0.6667, 1.0, 0.5384], ["C", 0.8333, 0.3333, 0.5384], ["C", 0.0, 0.6667, 0.5384], ["C", 0.0, 0.1667, 0.5384], ["Si", 0.1667, 0.5, 0.4964], ["Si", 0.3333, 0.8333, 0.4964], ["Si", 0.1667, 1.0, 0.4964], ["Si", 0.3333, 0.3333, 0.4964], ["Si", 0.5, 0.6667, 0.4964], ["Si", 0.5, 0.1667, 0.4964], ["Si", 0.6667, 0.5, 0.4964], ["Si", 0.8333, 0.8333, 0.4964], ["Si", 0.6667, 1.0, 0.4964], ["Si", 0.8333, 0.3333, 0.4964], ["Si", 0.0, 0.6667, 0.4964], ["Si", 0.0, 0.1667, 0.4964], ["C", 0.1667, 0.6667, 0.4824], ["C", 0.3333, 0.0, 0.4824], ["C", 0.1667, 0.1667, 0.4824], ["C", 0.3333, 0.5, 0.4824], ["C", 0.5, 0.8333, 0.4824], ["C", 0.5, 0.3333, 0.4824], ["C", 0.6667, 0.6667, 0.4824], ["C", 0.8333, 0.0, 0.4824], ["C", 0.6667, 0.1667, 0.4824], ["C", 0.8333, 0.5, 0.4824], ["C", 0.0, 0.8333, 0.4824], ["C", 0.0, 0.3333, 0.4824], ["Si", 0.1667, 0.6667, 0.4405], ["Si", 0.3333, 0.0, 0.4405], ["Si", 0.1667, 0.1667, 0.4405], ["Si", 0.3333, 0.5, 0.4405], ["Si", 0.5, 0.8333, 0.4405], ["Si", 0.5, 0.3333, 0.4405], ["Si", 0.6667, 0.6667, 0.4405], ["Si", 0.8333, 0.0, 0.4405], ["Si", 0.6667, 0.1667, 0.4405], ["Si", 0.8333, 0.5, 0.4405], ["Si", 0.0, 0.8333, 0.4405], ["Si", 0.0, 0.3333, 0.4405], ["C", 1.0, 0.5, 0.4267], ["C", 0.1667, 0.8333, 0.4267], ["C", 0.0, 0.0, 0.4267], ["C", 0.1667, 0.3333, 0.4267], ["C", 0.3333, 0.6667, 0.4267], ["C", 0.3333, 0.1667, 0.4267], ["C", 0.5, 0.5, 0.4267], ["C", 0.6667, 0.8333, 0.4267], ["C", 0.5, 1.0, 0.4267], ["C", 0.6667, 0.3333, 0.4267], ["C", 0.8333, 0.6667, 0.4267], ["C", 0.8333, 0.1667, 0.4267], ["Si", 1.0, 0.5, 0.3847], ["Si", 0.1667, 0.8333, 0.3847], ["Si", 0.0, 0.0, 0.3847], ["Si", 0.1667, 0.3333, 0.3847], ["Si", 0.3333, 0.6667, 0.3847], ["Si", 0.3333, 0.1667, 0.3847], ["Si", 0.5, 0.5, 0.3847], ["Si", 0.6667, 0.8333, 0.3847], ["Si", 0.5, 1.0, 0.3847], ["Si", 0.6667, 0.3333, 0.3847], ["Si", 0.8333, 0.6667, 0.3847], ["Si", 0.8333, 0.1667, 0.3847], ["C", 0.1667, 0.6667, 0.3707], ["C", 0.3333, 0.0, 0.3707], ["C", 0.1667, 0.1667, 0.3707], ["C", 0.3333, 0.5, 0.3707], ["C", 0.5, 0.8333, 0.3707], ["C", 0.5, 0.3333, 0.3707], ["C", 0.6667, 0.6667, 0.3707], ["C", 0.8333, 0.0, 0.3707], ["C", 0.6667, 0.1667, 0.3707], ["C", 0.8333, 0.5, 0.3707], ["C", 0.0, 0.8333, 0.3707], ["C", 0.0, 0.3333, 0.3707], ["H", 0.1667, 0.6667, 0.3469], ["H", 0.3333, 0.0, 0.3469], ["H", 0.1667, 0.1667, 0.3469], ["H", 0.3333, 0.5, 0.3469], ["H", 0.5, 0.8333, 0.3469], ["H", 0.5, 0.3333, 0.3469], ["H", 0.6667, 0.6667, 0.3469], ["H", 0.8333, 0.0, 0.3469], ["H", 0.6667, 0.1667, 0.3469], ["H", 0.8333, 0.5, 0.3469], ["H", 0.0, 0.8333, 0.3469], ["H", 0.0, 0.3333, 0.3469], ["Si", 0.9994, 0.5005, 0.0], ["Si", 0.1647, 0.8319, 0.0004], ["Si", 0.9997, 0.005, 0.9988], ["Si", 0.1654, 0.3338, 0.0018], ["Si", 0.3342, 0.6684, 1.0], ["Si", 0.329, 0.1633, 0.9993], ["Si", 0.4977, 0.4977, 0.0003], ["Si", 0.666, 0.8366, 0.999], ["Si", 0.4967, 0.9984, 0.0003], ["Si", 0.6632, 0.3326, 0.9995], ["Si", 0.8307, 0.6648, 0.9995], ["Si", 0.8325, 0.1678, 0.9994], ["C", 0.167, 0.6669, 0.0139], ["C", 0.3313, 0.9989, 0.0139], ["C", 0.1662, 0.1674, 0.0142], ["C", 0.3331, 0.5012, 0.014], ["C", 0.4994, 0.8342, 0.014], ["C", 0.4967, 0.3312, 0.0136], ["C", 0.6649, 0.6674, 0.0128], ["C", 0.8324, 0.0013, 0.0134], ["C", 0.6647, 0.166, 0.0129], ["C", 0.8312, 0.4989, 0.0139], ["C", 0.9978, 0.8345, 0.0126], ["C", 0.9982, 0.3333, 0.0141], ["Si", 0.1669, 0.6667, 0.0558], ["Si", 0.3329, 0.9997, 0.0558], ["Si", 0.1666, 0.1665, 0.0558], ["Si", 0.3334, 0.5003, 0.056], ["Si", 0.4999, 0.8335, 0.0558], ["Si", 0.4992, 0.3327, 0.0556], ["Si", 0.6665, 0.6669, 0.0554], ["Si", 0.8332, 0.0002, 0.0554], ["Si", 0.6665, 0.1665, 0.0555], ["Si", 0.8328, 0.4996, 0.0556], ["Si", 0.9993, 0.8336, 0.0553], ["Si", 0.9992, 0.333, 0.0559], ["C", 0.1667, 0.5, 0.0697], ["C", 0.3333, 0.8333, 0.0697], ["C", 0.1667, 1.0, 0.0697], ["C", 0.3333, 0.3333, 0.0697], ["C", 0.5, 0.6667, 0.0697], ["C", 0.5, 0.1667, 0.0697], ["C", 0.6667, 0.5, 0.0697], ["C", 0.8333, 0.8333, 0.0697], ["C", 0.6667, 1.0, 0.0697], ["C", 0.8333, 0.3333, 0.0697], ["C", 0.0, 0.6667, 0.0697], ["C", 0.0, 0.1667, 0.0697], ["Si", 0.1667, 0.5, 0.1118], ["Si", 0.3333, 0.8333, 0.1118], ["Si", 0.1667, 1.0, 0.1118], ["Si", 0.3333, 0.3333, 0.1118], ["Si", 0.5, 0.6667, 0.1118], ["Si", 0.5, 0.1667, 0.1118], ["Si", 0.6667, 0.5, 0.1118], ["Si", 0.8333, 0.8333, 0.1118], ["Si", 0.6667, 1.0, 0.1118], ["Si", 0.8333, 0.3333, 0.1118], ["Si", 0.0, 0.6667, 0.1118], ["Si", 0.0, 0.1667, 0.1118], ["C", 0.1667, 0.6667, 0.1258], ["C", 0.3333, 0.0, 0.1258], ["C", 0.1667, 0.1667, 0.1258], ["C", 0.3333, 0.5, 0.1258], ["C", 0.5, 0.8333, 0.1258], ["C", 0.5, 0.3333, 0.1258], ["C", 0.6667, 0.6667, 0.1258], ["C", 0.8333, 0.0, 0.1258], ["C", 0.6667, 0.1667, 0.1258], ["C", 0.8333, 0.5, 0.1258], ["C", 0.0, 0.8333, 0.1258], ["C", 0.0, 0.3333, 0.1258], ["Si", 0.1667, 0.6667, 0.1676], ["Si", 0.3333, 0.0, 0.1676], ["Si", 0.1667, 0.1667, 0.1676], ["Si", 0.3333, 0.5, 0.1676], ["Si", 0.5, 0.8333, 0.1676], ["Si", 0.5, 0.3333, 0.1676], ["Si", 0.6667, 0.6667, 0.1676], ["Si", 0.8333, 0.0, 0.1676], ["Si", 0.6667, 0.1667, 0.1676], ["Si", 0.8333, 0.5, 0.1676], ["Si", 0.0, 0.8333, 0.1676], ["Si", 0.0, 0.3333, 0.1676], ["C", 1.0, 0.5, 0.1815], ["C", 0.1667, 0.8333, 0.1815], ["C", 0.0, 0.0, 0.1815], ["C", 0.1667, 0.3333, 0.1815], ["C", 0.3333, 0.6667, 0.1815], ["C", 0.3333, 0.1667, 0.1815], ["C", 0.5, 0.5, 0.1815], ["C", 0.6667, 0.8333, 0.1815], ["C", 0.5, 1.0, 0.1815], ["C", 0.6667, 0.3333, 0.1815], ["C", 0.8333, 0.6667, 0.1815], ["C", 0.8333, 0.1667, 0.1815], ["Si", 1.0, 0.5, 0.2235], ["Si", 0.1667, 0.8333, 0.2235], ["Si", 0.0, 0.0, 0.2235], ["Si", 0.1667, 0.3333, 0.2235], ["Si", 0.3333, 0.6667, 0.2235], ["Si", 0.3333, 0.1667, 0.2235], ["Si", 0.5, 0.5, 0.2235], ["Si", 0.6667, 0.8333, 0.2235], ["Si", 0.5, 1.0, 0.2235], ["Si", 0.6667, 0.3333, 0.2235], ["Si", 0.8333, 0.6667, 0.2235], ["Si", 0.8333, 0.1667, 0.2235], ["C", 0.1667, 0.6667, 0.2375], ["C", 0.3333, 0.0, 0.2375], ["C", 0.1667, 0.1667, 0.2375], ["C", 0.3333, 0.5, 0.2375], ["C", 0.5, 0.8333, 0.2375], ["C", 0.5, 0.3333, 0.2375], ["C", 0.6667, 0.6667, 0.2375], ["C", 0.8333, 0.0, 0.2375], ["C", 0.6667, 0.1667, 0.2375], ["C", 0.8333, 0.5, 0.2375], ["C", 0.0, 0.8333, 0.2375], ["C", 0.0, 0.3333, 0.2375], ["H", 0.1667, 0.6667, 0.2613], ["H", 0.3333, 0.0, 0.2613], ["H", 0.1667, 0.1667, 0.2613], ["H", 0.3333, 0.5, 0.2613], ["H", 0.5, 0.8333, 0.2613], ["H", 0.5, 0.3333, 0.2613], ["H", 0.6667, 0.6667, 0.2613], ["H", 0.8333, 0.0, 0.2613], ["H", 0.6667, 0.1667, 0.2613], ["H", 0.8333, 0.5, 0.2613], ["H", 0.0, 0.8333, 0.2613], ["H", 0.0, 0.3333, 0.2613], ["O", 0.3174, 0.1471, 0.9632], ["O", 0.3443, 0.8362, 0.9138], ["O", 0.0003, 0.2528, 0.8498], ["Sc", 0.0468, 0.1488, 0.8182], ["Sn", 0.9888, 0.6468, 0.6681], ["Sn", 0.8237, 0.0656, 0.7601], ["O", 0.3594, 0.0359, 0.6955], ["O", 0.8008, 0.8071, 0.7022], ["Sc", 0.6415, 0.6871, 0.8815], ["Sc", 0.9169, 0.6645, 0.8125], ["Sn", 0.2892, 0.8158, 0.7825], ["O", 0.6739, 0.8603, 0.7527], ["O", 0.1374, 0.8877, 0.9074], ["O", 0.5033, 0.6765, 0.9132], ["O", 0.5069, 0.5124, 0.6455], ["O", 0.7395, 0.5765, 0.8406], ["O", 0.0484, 0.5745, 0.8986], ["O", 0.0111, 0.5017, 0.644], ["O", 0.0443, 0.2617, 0.7781], ["Sn", 0.2681, 0.5234, 0.6739], ["Sc", 0.6136, 0.2061, 0.8046], ["O", 0.8263, 0.7124, 0.9014], ["O", 0.0712, 0.0986, 0.6938], ["Sc", 0.3413, 0.5912, 0.8197], ["Sc", 0.8231, 0.5205, 0.8768], ["Sc", 0.9375, 0.3827, 0.7088], ["O", 0.8401, 0.1527, 0.6468], ["O", 0.3494, 0.6705, 0.9632], ["O", 0.465, 0.6237, 0.6992], ["O", 0.8389, 0.178, 0.9625], ["O", 0.4754, 0.1525, 0.9132], ["O", 0.3379, 0.3997, 0.8228], ["Sn", 0.2731, 0.032, 0.8256], ["Sn", 0.0182, 0.1873, 0.9377], ["Sc", 0.7372, 0.2536, 0.9291], ["O", 0.1859, 0.3525, 0.6457], ["O", 0.8495, 0.4982, 0.6944], ["O", 0.382, 0.8013, 0.7415], ["Sn", 0.4982, 0.1479, 0.664], ["O", 0.8635, 0.1574, 0.718], ["Sc", 0.5288, 0.4259, 0.8415], ["O", 0.6637, 0.8472, 0.9629], ["O", 0.1631, 0.8268, 0.9636], ["O", 0.1466, 0.8303, 0.6442], ["O", 0.1888, 0.5927, 0.791], ["O", 0.2372, 0.6048, 0.8572], ["O", 0.8338, 0.9977, 0.8033], ["Sn", 0.251, 0.8324, 0.7135], ["O", 0.5005, 0.9895, 0.644], ["O", 0.804, 0.466, 0.9203], ["O", 0.4589, 0.8015, 0.8027], ["Sn", 0.3755, 0.3403, 0.7803], ["O", 0.6893, 0.8402, 0.6464], ["O", 0.8839, 0.4597, 0.8149], ["O", 0.8672, 0.7047, 0.7721], ["O", 0.3325, 0.157, 0.6444], ["O", 0.7333, 0.2817, 0.8784], ["Sn", 0.9374, 0.8234, 0.7368], ["O", 0.0047, 0.5103, 0.9641], ["Sc", 0.6562, 0.5021, 0.9362], ["O", 0.0592, 0.8251, 0.6984], ["O", 0.8262, 0.6519, 0.9628], ["O", 0.4196, 0.0346, 0.7939], ["Sn", 0.1978, 0.7544, 0.8777], ["Sn", 0.9828, 0.8972, 0.8819], ["Sc", 0.8278, 0.1128, 0.877], ["O", 0.5822, 0.4757, 0.8881], ["O", 0.1661, 0.8494, 0.7506], ["O", 0.4334, 0.5543, 0.7734], ["Sn", 0.5335, 0.1023, 0.8752], ["Sn", 0.4935, 0.6945, 0.7413], ["O", 0.4845, 0.9893, 0.963], ["O", 0.2204, 0.1454, 0.7976], ["O", 0.6433, 0.0244, 0.9066], ["O", 0.1395, 0.3965, 0.7055], ["Sc", 0.9937, 0.6483, 0.9379], ["O", 0.1701, 0.342, 0.965], ["O", 0.148, 0.8257, 0.8103], ["O", 0.8306, 0.6661, 0.645], ["O", 0.0053, 0.0252, 0.9628], ["O", 0.7833, 0.9004, 0.8619], ["O", 0.5415, 0.6732, 0.8412], ["O", 0.2052, 0.3666, 0.909], ["O", 0.6565, 0.322, 0.6462], ["Sc", 0.3406, 0.5038, 0.9385], ["O", 0.3414, 0.9382, 0.8577], ["O", 0.3187, 0.2875, 0.7395], ["O", 0.7621, 0.2017, 0.7781], ["O", 0.994, 0.9919, 0.6433], ["Sc", 0.6575, 0.6718, 0.671], ["O", 0.3487, 0.6744, 0.6437], ["Sn", 0.6489, 0.8804, 0.8256], ["Sc", 0.1192, 0.2227, 0.7293], ["Sc", 0.1534, 0.0106, 0.6697], ["O", 0.9627, 0.0542, 0.9023], ["O", 0.1751, 0.6531, 0.6902], ["Sc", 0.0966, 0.4158, 0.8809], ["O", 0.1021, 0.0292, 0.8479], ["O", 0.5581, 0.359, 0.796], ["O", 0.0053, 0.73, 0.8588], ["O", 0.6467, 0.0573, 0.8421], ["O", 0.6542, 0.3312, 0.9632], ["O", 0.4736, 0.2068, 0.844], ["O", 0.4928, 0.4896, 0.9633], ["Sc", 0.8698, 0.0272, 0.6756], ["Sn", 0.9843, 0.4123, 0.7845], ["O", 0.9857, 0.0196, 0.7504], ["Sn", 0.3125, 0.994, 0.9368], ["Sn", 0.5198, 0.8498, 0.9354], ["O", 0.9678, 0.4735, 0.7457], ["O", 0.9258, 0.2709, 0.91]]}, "definitions": "The barrier for holes is the channel's valence edge less the insulator's, and that for electrons is the insulator's conduction edge less the channel's. By our own rule, the glass's valence edge passes over one filled level for every 20 anions, which in oxides usually puts it 0.2 to 0.7 eV under the highest, and with nitrogen can put it further. Its conduction edge passes over up to as many empty levels that are spread over fewer than ten atoms.", "run_times": ["r²SCAN and HSE06 on the channel's crystal (8 atoms): 8 s on 16 vCPUs (Intel Xeon).", "melt, quench and vibrations of the glass with PET-MAD, 6 runs (110 atoms): 2,367 to 4,949 s each on 4 vCPUs (AMD EPYC).", "r²SCAN relaxation of the glass in the DFT code, 6 runs (110 atoms): 185 to 1,303 s each on 16 vCPUs (AMD EPYC, Intel Xeon).", "levels of the glass in the DFT code, once with HSE06 and twice with dielectric-dependent PBE0, 6 runs (110 atoms): 324 to 819 s each on 16 vCPUs (AMD EPYC, Intel Xeon).", "melt and quench of the insulator on the channel with PET-MAD, 10 runs (279 atoms): 785 to 2,337 s each on 16 vCPUs (AMD EPYC, Intel Xeon).", "r²SCAN relaxation of the stack in the DFT code, 10 runs (375 atoms): 186 to 452 s each on 16 vCPUs (AMD EPYC, Intel Xeon)."]}